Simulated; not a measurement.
{"formula": "Mg7ZnIn12", "space_group": "P-1", "property": "Bader charges", "method": {"name": "r²SCAN, with Bader's analysis of the density", "program": "our DFT code", "known_error": "In our tests on over 100 crystals, our DFT code's and VASP's mean charges of an element differed by 0.01 e in the median, and by about 0.3 e at most, in perchlorates, where our DFT code's match a calculation with all the electrons."}, "notes": ["Sites are numbered by element in the order of the structure's list, and are given only where an element's atoms differ by 0.05 e or more.", "A Bader charge is not an oxidation state: in a salt it's usually smaller, and in an alloy it also counts how the atoms share the space.", "Our own script averages the atoms' charges, and gives any maximum of the density on a bond between two like atoms of a non-metal or metalloid to those atoms.", "Electrons between the atoms, as in an electride, count as an atom's unless the density has a maximum there.", "The remaining notes are on the crystal's structure and ground state.", "The crystal's structure is within 0.1 Å of space group R-3."], "structure": {"cell": {"a": 5.938, "b": 9.953, "c": 9.966, "alpha": 116.04, "beta": 101.22, "gamma": 101.92}, "sites": [["Mg", "1a", 0, 0, 0], ["Mg", "2i", 0.1614, 0.7754, 0.7116], ["Mg", "2i", 0.3852, 0.9355, 0.2238], ["Mg", "2i", 0.4493, 0.2886, 0.0637], ["Zn", "1d", 0.5, 0, 0], ["In", "2i", 0.018, 0.6393, 0.9241], ["In", "2i", 0.0934, 0.0757, 0.7149], ["In", "2i", 0.1744, 0.4452, 0.624], ["In", "2i", 0.273, 0.8224, 0.4461], ["In", "2i", 0.378, 0.2845, 0.3603], ["In", "2i", 0.4511, 0.6247, 0.1802]], "relaxed_in": "r²SCAN", "starting_structure": "a calculated one from the Alexandria database"}, "values": {"mean_charges_e": {"Mg": 1.44, "Zn": -2.46, "In": -0.64}, "charges_of_unlike_sites_e": {"Mg1": 1.37, "Mg2": 1.45, "Mg3": 1.46, "Mg4": 1.45, "In1": -0.74, "In2": -0.72, "In3": -0.54, "In4": -0.54, "In5": -0.73, "In6": -0.54}, "mean_basin_volumes_Å3": {"Mg": 7.7, "Zn": 37.6, "In": 33.2}}, "ground_state": {"method": "r²SCAN", "program": "our DFT code", "energy_above_hull_meV_per_atom": 60, "magnetic_order": "none"}, "run_times": {"this_property": ["Our DFT code, r²SCAN single point with Bader charges (20 atoms, 225 k-points): 96 s on 16 vCPUs (Intel Xeon)."]}}